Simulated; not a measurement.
{"formula": "ScH2Cl", "space_group": "R-3m", "property": "refractive index and optical absorption", "method": {"name": "r²SCAN+rVV10 by independent particles, moved to HSE06's gap, without excitons, local fields, phonons or spin–orbit coupling", "program": "dft", "known_error": "In our tests on 54 crystals with direct gaps over 1.2 eV, it missed the refractive index measured below the gap by 3% on average, while Abbe numbers were about a quarter too high, and absorption near the edge was often only half the measured."}, "caution": "Some of these results are doubtful; see the notes after them.", "structure": {"cell": {"a": 3.41, "c": 28.402}, "sites": [["Sc", "6c", 0, 0, 0.1141], ["H", "6c", 0, 0, 0.1859], ["H", "6c", 0, 0, 0.4551], ["Cl", "6c", 0, 0, 0.2793]], "relaxed_in": "r²SCAN+rVV10", "starting_structure": "a guess, made by putting other elements into another crystal's structure, and relaxing or resizing it with learned potentials"}, "values": {"refractive_index_at_long_wavelengths": 2.86, "electronic_permittivity": 8.16, "refractive_index_at_589_nm": 2.28, "refractive_index_at_589_nm_by_polarisation": {"across c": 2.26, "along c": 2.37}, "birefringence_at_long_wavelengths": 0.848, "birefringence_at_589_nm": 0.108, "abbe_number": null, "onset_of_direct_absorption_at_1_per_μm_eV": 0.92, "onset_above_band_gap_eV": 0.16, "onset_of_direct_absorption_at_10_per_μm_eV": 0.94, "direct_absorption_at_589_nm_per_μm": 11, "efficiency_of_an_ideal_solar_cell_0.5_μm_thick_by_direct_absorption_percent": 22.6}, "ground_state": {"method": "r²SCAN+rVV10", "program": "dft", "energy_above_hull_meV_per_atom": 0, "magnetic_order": "none"}, "notes_on_the_results": {"notes": ["Every transition is moved up by 0.48 eV, which makes the least direct gap 0.92 eV, as in HSE06. The band gap in HSE06 is 0.75 eV, and without phonons nothing is absorbed between the two.", "The transition across r²SCAN+rVV10's least direct gap, at Γ, is allowed: its Kane energy 2|p|²/m is 7.66 eV, as a mean over polarisations (11 across c and 0.00 along c). That is summed over the 2 transitions within about 0.03 eV of the lowest.", "Some polarisation reaches 1 per μm at 0.92 eV, and at 1.48 eV all of them do, a spread of 0.57 eV. By axis, it is first reached at 0.92 eV across c and 1.48 eV along c.", "Up to 8 eV, the mean ε₂, smoothed by 0.1 eV, has peaks of 6.6 at 1.1 eV, 3.9 at 4.0 eV, 6.4 at 5.6 eV and 6.4 at 7.3 eV.", "Light of 589 nm lies above the direct gap, so the index there is the real part of a complex one, which we haven't tested and which can change fast with the wavelength. The mean index doesn't rise from 656 nm to 486, where it is 2.29 and 2.29, so it has no Abbe number.", "Sunlight (AM1.5G) offers 57.5 mA/cm² above the band gap of 0.75 eV, of which a film 500 nm thick on a mirror, with no reflection at its front, absorbs 52.1 by direct transitions. With only the radiative loss of a perfect absorber with that gap, a film's efficiency would be 22.6%. That is as uncertain as the absorption near the edge.", "The shift exceeds the gap that it corrects, so the strength of the absorption near the edge is uncertain. Local fields would lower the index and the absorption most for light polarised perpendicular to its layers. In our tests on four layered semiconductors, that index less the one within the layers was 0.2 to 0.6 too high, so a large birefringence may be half the real one, and a small one many times too small or of the wrong sign.", "The onsets share the error of HSE06's gap. In our tests on 27 semiconductors to which it gave under 1 eV, HSE06 missed the measured gap by 0.2 eV on average.", "The remaining notes are on the crystal's structure and ground state.", "In r²SCAN+rVV10, a gap as narrow as this crystal's is often half the real one, or less."]}, "run_times": {"this_property": ["HSE06 single point with band energies, 2 runs (8 atoms, 169 k-points, bands at 3 k-points): 7 s each on 16 vCPUs (AMD EPYC).", "r²SCAN+rVV10 single point with independent-particle optics (8 atoms, 432 k-points, 53 bands, k·p interpolation between the k-points): 42 s on 4 vCPUs (Intel Xeon).", "r²SCAN+rVV10 single point with independent-particle optics (8 atoms, 432 k-points, 1 k-point for the optics, 20 empty bands): 24 s on 4 vCPUs (Intel Xeon).", "Together these used 8.1 vCPU-minutes."]}}